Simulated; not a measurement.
{"formula": "YCo2Cu", "space_group": "R3m", "property": "relaxed structure and formation energy", "method": {"name": "r²SCAN", "program": "dft", "known_error": "On magnetic metals in our tests, it missed measured formation enthalpies by 0.08 eV per atom and volumes by 2% on average. Its competing phases and elements may have used any of our builds. Put on one zero, their energies agreed within 0.13 meV per atom in nine of ten, but about one magnetic run in fifty ended in another state."}, "notes": ["A learned potential took the relaxation's first steps, and DFT finished it. No distortion of lower symmetry was looked for, except any that an order of spins or orbitals brings, so the crystal may be unstable against one.", "The hull is built from a list of measured and predicted phases of these elements, in the same method. Most of those were relaxed by a learned potential and then loosely by DFT, which in a few left the potential's cell as it was.", "In our tests the cohesive energies of 22 transition metals missed by 0.4 eV per atom on average, and a compound carries its elements' errors in proportion.", "The states at the Fermi level are averaged over about 0.1 eV.", "A label such as Co1 counts that element's sites, in the structure's order.", "The formation energy is relative to hcp Y (ferromagnetic in r²SCAN, unlike the real metal; the moments lower that metal by about 40 meV per Y atom), ferromagnetic fcc Co (lower in r²SCAN than its usual form) and fcc Cu.", "Our list of phases has no other structure of this formula, so none was compared.", "r²SCAN puts the magnetic metals Cr, Fe and Co too low in energy beside many of their compounds, so one that has been made can seem unstable, most of all where that element is among its competing phases. In our tests, the formation energies of CoSb, Co₂P, Zr₂Co, HfCo₂, FeGe, FeSi and Cr₃Si lay about 0.1 to 0.2 eV per atom above measured ones, but those of Pt's alloys with Cr or Fe (CrPt₃, FePt, FePt₃ and Fe₃Pt) lay about as far below.", "r²SCAN can give a metal moments that are too large, or that the real one lacks, and can choose the wrong order."], "structure": {"cell": {"a": 3.98, "c": 14.388}, "sites": [["Y", "3a", 0, 0, 0], ["Co", "3a", 0, 0, 0.1969], ["Co", "3a", 0, 0, 0.5192], ["Cu", "3a", 0, 0, 0.7988]], "relaxed_in": "r²SCAN", "before_relaxation": {"source": "a calculated one from the Alexandria database", "space_group": "R3m", "cell": {"a": 4.017, "c": 14.213}, "sites": [["Y", "3a", 0, 0, 0], ["Co", "3a", 0, 0, 0.1985], ["Co", "3a", 0, 0, 0.5222], ["Cu", "3a", 0, 0, 0.7989]]}}, "values": {"formation_energy_eV_per_atom": -0.078, "energy_above_hull_meV_per_atom": 82, "cohesive_energy_eV_per_atom": 4.45, "band_gap_eV": 0.0, "states_at_fermi_level_per_eV_per_atom": 0.49, "unenhanced_sommerfeld_coefficient_mJ_per_K2_per_mol_of_atoms": 1.15, "density_g_per_cm3": 6.82, "volume_Å3_per_atom": 16.45, "magnetic_order": "ferromagnetic", "kind_of_order_is_decided_in_this_method": true, "net_moment_μB_per_formula_unit": 2.63, "dimensions_of_bonding": 3, "is_polar": true, "nearest_neighbours_Å": {"Co–Co": 2.3, "Co–Cu": 2.42, "Y–Co": 2.83}, "neighbours": {"Y": "7 Co (1 at 2.83, 3 at 3.02 and 3 at 3.13 Å) and 4 Cu (1 at 2.89 and 3 at 2.98 Å)", "Co1": "3 Co at 2.30 Å, 3 Cu at 2.48 Å and 4 Y (1 at 2.83 and 3 at 3.02 Å)", "Co2": "3 Co at 2.30 Å, 3 Cu at 2.42 Å and 3 Y at 3.13 Å", "Cu": "6 Co (3 at 2.42 and 3 at 2.48 Å) and 4 Y (1 at 2.89 and 3 at 2.98 Å)"}, "shortest_distances_of_other_pairs_Å": {"Y–Y": 3.98, "Cu–Cu": 3.98}, "lowest_mixture_of_other_formulas": [{"formula": "Y3Co8", "space_group": "Im-3m", "share_of_atoms": 0.385, "formation_energy_eV_per_atom": -0.14, "structure_is_by_analogy": true}, {"formula": "YCu2", "space_group": "Imma", "share_of_atoms": 0.375, "formation_energy_eV_per_atom": -0.244, "structure_is_from": "the Materials Project"}, {"formula": "YCo11", "space_group": "I4_1/amd", "share_of_atoms": 0.24, "formation_energy_eV_per_atom": -0.06, "structure_is_from": "our own calculations"}], "energy_above_that_mixture_meV_per_atom": 82}, "run_times": {"relaxation_and_ground_state": ["The learned potential PET-OMat, first guess at the structure, which DFT may not use (4 atoms): 7 s on 4 vCPUs (AMD EPYC).", "r²SCAN single point, 8 runs: from 11 s (4 atoms, 196 k-points, spin-polarised) to 56 s (8 atoms, 400 k-points, spin-polarised, light settings) on 4 vCPUs (Intel Xeon), summing to 3.3 min.", "r²SCAN single point, 6 runs (spin-polarised): from 16 s (8 atoms, 350 k-points, light settings) to 55 s (8 atoms, 2,000 k-points) on 16 vCPUs, summing to 3.1 min.", "r²SCAN relaxation, 2 runs (4 atoms, 675 k-points, spin-polarised): 28 s (2 steps) and 55 s (5 steps) on 4 vCPUs (Intel Xeon).", "r²SCAN relaxation, 3 runs (spin-polarised): from 13 s (8 atoms, 392 k-points, 5 steps) to 51 s (4 atoms, 4,000 k-points, 4 steps) on 16 vCPUs, summing to 85 s.", "r²SCAN single point (4 atoms, 700 k-points, spin-polarised, light settings): 1.8 min on 4 vCPUs (Intel Xeon).", "r²SCAN single point (8 atoms, 400 k-points, spin-polarised, light settings): 67 s on 16 vCPUs (AMD EPYC).", "r²SCAN single point with band energies (4 atoms, 4,000 k-points, bands at 396 k-points, spin-polarised): 20 s on 16 vCPUs (AMD EPYC).", "Together these used 2.0 vCPU-hours."]}}